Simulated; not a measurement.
{"formula": "Cs2NiAs2", "space_group": "Cmcm", "property": "refractive index and optical absorption", "method": {"name": "r²SCAN+rVV10 by independent particles, moved to HSE06's gap, without excitons, local fields, phonons or spin–orbit coupling", "program": "dft"}, "notes": ["The onsets share the error of HSE06's gap. In our tests on eight compounds of Cr, Fe, Co or Ni without moments, HSE06's gap was always wider than the measured one, by 0.5 to 2.3 eV, about as much as it lay above plain r²SCAN's.", "Coordinates of k are in the reciprocal axes of the conventional cell."], "caution": "Some of these results are doubtful; see the notes after them.", "structure": {"cell": {"a": 7.119, "b": 14.368, "c": 6.095}, "sites": [["Cs", "4c", 0, 0.2089, 0.25], ["Cs", "4c", 0, 0.598, 0.25], ["Ni", "4a", 0, 0, 0], ["As", "8g", 0.1693, 0.909, 0.25]], "relaxed_in": "r²SCAN+rVV10", "starting_structure": "a calculated one from the Materials Project"}, "values": {"refractive_index_at_long_wavelengths": 2.66, "electronic_permittivity": 7.09, "refractive_index_at_589_nm": 3.7, "refractive_index_at_589_nm_by_polarisation": {"along a": 3.17, "along b": 3.37, "along c": 4.44}, "birefringence_at_long_wavelengths": 0.258, "birefringence_at_589_nm": 1.279, "abbe_number": null, "onset_of_direct_absorption_at_1_per_μm_eV": 1.78, "onset_above_band_gap_eV": 0.25, "onset_of_direct_absorption_at_10_per_μm_eV": 2.14, "direct_absorption_at_589_nm_per_μm": 5.9, "efficiency_of_an_ideal_solar_cell_0.5_μm_thick_by_direct_absorption_percent": 21.7}, "ground_state": {"method": "r²SCAN+rVV10", "program": "dft", "energy_above_hull_meV_per_atom": 0, "magnetic_order": "none"}, "notes_on_the_results": {"notes": ["The shift to HSE06's gap, of 1.02 eV, is probably set by d or f levels. It would then be false for the other transitions, and this spectrum far from the real one.", "Every transition is moved up by 1.02 eV, which makes the least direct gap 1.76 eV, as in HSE06. The band gap in HSE06 is 1.53 eV, and without phonons nothing is absorbed between the two.", "The transition across r²SCAN+rVV10's least direct gap, at a point near k = (0.57, 0.02, 0.02), is weak: its Kane energy 2|p|²/m is 0.02 eV, as a mean over polarisations (0.00 along a, 0.00 along b and 0.06 along c). The first transition at that point whose mean Kane energy is 1 eV or more lies 2.09 eV higher.", "Some polarisation reaches 1 per μm at 1.76 eV, and at 2.06 eV all of them do, a spread of 0.30 eV. By axis, it is first reached at 1.76 eV along a, 1.98 eV along b and 1.78 eV along c.", "Up to 9 eV, the mean ε₂, smoothed by 0.1 eV, has peaks of 7.7 at 2.4 eV, 6.7 at 4.3 eV, 5.7 at 6.8 eV and 5.5 at 7.4 eV.", "Light of 589 nm lies above the direct gap, so the index there is the real part of a complex one, which we haven't tested and which can change fast with the wavelength. The mean index doesn't rise from 656 nm to 486, where it is 3.21 and 2.94, so it has no Abbe number.", "Sunlight (AM1.5G) offers 28.1 mA/cm² above the band gap of 1.53 eV, of which a film 500 nm thick on a mirror, with no reflection at its front, absorbs 19.4 by direct transitions. With only the radiative loss of a perfect absorber with that gap, a film's efficiency would be 21.7%. That is as uncertain as the absorption near the edge.", "The shift exceeds the gap that it corrects, so the strength of the absorption near the edge is uncertain.", "The remaining notes are on the crystal's structure and ground state.", "At its size, the gap in r²SCAN+rVV10 is typically 20 to 40% too narrow, by our tests, and can be under half the real one."], "on_the_method": {"known_error": "In our test on pyrite, in which so large a shift was set by d levels, this method put the edge of absorption over 1 eV too high."}}, "run_times": {"this_property": ["HSE06 single point with band energies (10 atoms, 48 k-points, bands at 5 k-points): 27 s on 16 vCPUs (AMD EPYC).", "r²SCAN+rVV10 single point with independent-particle optics (10 atoms, 120 k-points, 60-point k-mesh for the optics, 131 bands, k·p interpolation between the k-points): 2.3 min on 4 vCPUs (Intel Xeon).", "r²SCAN+rVV10 single point with independent-particle optics (10 atoms, 120 k-points, 1 k-point for the optics, 27 empty bands): 72 s on 4 vCPUs (Intel Xeon).", "Together these used 21 vCPU-minutes."]}}